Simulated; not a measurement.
{"formula": "Sc2In3NpSe6", "space_group": "C2/m", "property": "electric field gradients and quadrupole couplings", "method": {"name": "r²SCAN+rVV10", "program": "dft", "known_error": "In our tests on 74 crystals, none a known magnet or with a U, 83 quadrupole couplings lay typically 10% from the measured ones, but small ones can be far off, and in four salts with nearly degenerate d orbitals Fe's Mössbauer splittings were mostly 1.6 to 3 times too large."}, "notes": ["The gradients are for atoms at rest. Vzz is the tensor's principal value of largest size. A coupling is the size of eQVzz/h, for the isotope's tabulated quadrupole moment Q (Stone, IAEA, INDC(NDS)-0833, 2021). A site's number counts its element's sites in the structure's order.", "Spin–orbit coupling is left out, which can move the gradients at and beside In and Np. In our tests it moved some heavy elements' by next to nothing, and Bi's in Bi₂Se₃ by over half.", "The gradients are those of the magnetic state, whose order, uneven filling of the orbitals or slight distortion can give a site a gradient or an asymmetry that the structure's symmetry forbids. Where it makes a site's atoms differ, the largest is given. An NQR line leaves out the hyperfine field of that order, which would split it.", "The remaining notes are on the crystal's structure and ground state.", "A partly filled 5f shell has several states in r²SCAN, and a calculation can end in one that is up to 0.1 eV per atom above the lowest, with another gap and another ranking of the magnetic orders.", "The ground state's moments on neptunium are the spins alone, without the orbital moments that spin–orbit coupling brings. The real moments on neptunium, and their order, may be quite different, or they may vanish.", "r²SCAN puts the filled 5f levels of neptunium too high and the empty ones too low, so the real gap may be much wider than r²SCAN's.", "The ground state's band edges weren't searched for again with spin–orbit coupling, so its gap with that may be too wide. The ground state's two gaps alone don't show whether spin–orbit coupling has inverted the bands.", "With spin–orbit coupling a gap in r²SCAN+rVV10 is usually too narrow, unless the bands are inverted, so it needn't be nearer the real one than the gap without.", "r²SCAN+rVV10 can choose the wrong magnetic order, or give one to a crystal that really has none."], "caution": "The crystal's structure or ground state is in some doubt; see the notes after the results.", "structure": {"cell": {"a": 6.96, "b": 12.018, "c": 7.946, "beta": 106.87}, "sites": [["Sc", "4g", 0, 0.1669, 0], ["In", "2c", 0, 0, 0.5], ["In", "4h", 0, 0.3384, 0.5], ["Np", "2b", 0, 0.5, 0], ["Se", "4i", 0.2137, 0, 0.2005], ["Se", "8j", 0.2451, 0.3236, 0.2066]], "relaxed_in": "r²SCAN+rVV10", "starting_structure": "a calculated one from the Alexandria database"}, "values": {"sites": {"Sc": {"Vzz_1e21_V_per_m2": 0.28, "asymmetry": 0.09, "isotope": "45Sc", "quadrupole_coupling_size_MHz": 1.5, "highest_NQR_line_MHz": 0.321}, "In1": {"Vzz_1e21_V_per_m2": -3.69, "asymmetry": 0.16, "Vzz_axis": "at 16° to its shortest bond (to Se)", "isotope": "115In", "quadrupole_coupling_size_MHz": 68.9, "highest_NQR_line_MHz": 11.5}, "In2": {"Vzz_1e21_V_per_m2": -2.64, "asymmetry": 0.55, "Vzz_axis": "at 40° to its shortest bond (to Se)", "isotope": "115In", "quadrupole_coupling_size_MHz": 49.3, "highest_NQR_line_MHz": 8.02}, "Np": {"Vzz_1e21_V_per_m2": null}, "Se1": {"Vzz_1e21_V_per_m2": 3.71, "asymmetry": 0.71}, "Se2": {"Vzz_1e21_V_per_m2": 4.36, "asymmetry": 0.55}}}, "ground_state": {"method": "r²SCAN+rVV10", "program": "dft", "energy_above_hull_meV_per_atom": 58, "magnetic_order": "antiferromagnetic", "kind_of_order_is_decided_in_this_method": false}, "notes_on_the_results": {"notes": ["In 10²¹ V/m², Vzz comes out as +13.0 (asymmetry 0.35) at Np. That isn't given as a value, since the f shell may be partly filled, and this calculation can't be relied on for which of its orbitals are filled.", "By Löwdin's projections, In1's p orbital along the axis of Vzz holds 0.38 electrons, and the two across it 0.32 each on average; In2's p orbital along the axis of Vzz holds 0.37 electrons, and the two across it 0.32 each on average. These counts move charge from anions to cations, so they compare only between sites with like neighbours, and to about 0.03 electron. In our tests an imbalance of under 0.2 electron followed the gradient poorly.", "The remaining notes are on the crystal's structure and ground state.", "The magnetic order is undecided, since the lowest states are too close to rank with confidence.", "The gap depends on the order: in r²SCAN+rVV10 and on the same k-points, another state, with a net moment of 4.0 μB per formula unit, has a gap that is 0.10 eV narrower."]}, "run_times": {"this_property": ["r²SCAN+rVV10 single point with electric field gradients (24 atoms, 80 k-points, spin-polarised): 11 min on 16 vCPUs (Intel Xeon).", "r²SCAN+rVV10 single point (24 atoms, 80 k-points, spin-polarised): 16 min on 16 vCPUs (Intel Xeon).", "Together these used 7.2 vCPU-hours."]}}